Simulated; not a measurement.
{"step": "Ru(EtCp)(dmpd)* + O* → Ru(dmpd)* + cyclo[C(CH2CH3)(O)CHCHCHCH]*", "covered_by": "O*, 12 in the cell, or 7.5 a nm²", "abbreviations": {"dmpd": "2,4-dimethylpentadienyl, C7H11", "EtCp": "ethylcyclopentadienyl, C7H9"}, "face": "Ru(0001)", "about": "Part of a network of reactions for the thermal atomic layer deposition of Ru on itself. The slab was cut from the crystal at rev-vdW-DF2's lattice (a = 2.711, c = 4.276 Å), and is 6.4 Å thick, with its lowest 50% of atoms held. In rev-vdW-DF2's tests of this slab with Cl, CO and an adatom, a finer k-mesh than the energies' moved an energy of adsorption by up to 0.01 eV (0.5%), a wider cell (where the site was the same) by 0.01 eV (0.6%), and more held layers by 0.07 eV (3.3%), where the percentages are of those energies' mean size.", "method": "Plane-wave PAW DFT in our DFT code. rev-vdW-DF2 made the structures and vibrations, from starts that learned potentials proposed, and r²SCAN+rVV10, optB88-vdW and RPBE are single points on those structures. optB88-vdW is close kin to rev-vdW-DF2, so their agreement shows little. RPBE has no dispersion, so it binds large fragments too weakly, to the slab and to each other. A star marks what is adsorbed. Energies are electronic, with no zero-point energy unless they say so. PET-MAD ran with D3 dispersion. The slab is Ru100, with its lowest 50 atoms held, in a cell of 1.59 nm² by 27.5 Å, with a dipole correction. Its k-mesh is 2×2 shifted for structures and 3×3 shifted for energies, which are extrapolated from a Gaussian smearing of 0.2 eV. Each energy had a search for lower electronic states. rev-vdW-DF2's also tested for a magnet, and the other methods have spin only where it found one. In a bond or a structure the slab's atoms are marked (s) and the layer's (l), and z is from the slab's highest atom under the layer alone. Atoms count as bonded within 1.22 times the sum of their covalent radii plus 0.1 Å, and hollows of different stacking aren't told apart. Wavenumbers are with the slab held still, so by the reduced mass the stretch of a bond to one of its atoms is too low, by up to about half where that atom is much the lighter. The layer is held still too, so the stretch of a heavy atom's bond to one of its light atoms can be several times too low. The layer's copies are spectators, and whatever the equation names is added to them. Every structure has that same count, which stay whole on the slab but are arranged anew, and its energy is taken against the layer alone, as its own search arranged it, which needn't be the lowest way. What is added can squeeze the spectators into the rest of a small cell, which can cost more than on a wide face at this coverage. Only a metal atom that is added, bare or in a complex, may bond to spectators, and not if one of its ligands is their like. Any other bond to one counts as another species, and so as another step. Whether such a layer would form, or last at a process's temperature, isn't tested here. Each reactant and product is at its lowest found, in a cell of its own with the whole layer. But Ru(EtCp)(dmpd)* was sought by landing the free molecule, so a lower form may lie behind a barrier. A path may pass through such a form, and the values still count from the given one.", "the_layer_alone_in_rev-vdW-DF2": {"copies_by_their_bonds": {"O to 3 Ru": 12}}, "search": "The learned potential PET-MAD began 64 scans, and refined the lowest. DFT tried 2 of its lowest paths, and a lower one may exist. Moves between sites, of the spectators too, are taken to be faster than the step.", "known_errors": ["Against 15 barriers of small molecules on Ru, Rh, Ir and NiAl, derived from measurements (three are those of functionals that match molecular beams, one of them RPBE), the mean absolute error was 0.41 eV (46% of the mean size) in rev-vdW-DF2, 0.50 (55%) in r²SCAN+rVV10, 0.35 (39%) in optB88-vdW and 0.16 (18%) in RPBE. On average rev-vdW-DF2 put the 7 from the gas 0.56 eV (77%) too low, the 5 splittings on the surface 0.29 eV (31%) too low and the 3 recombinations 0.28 eV (22%) too high. In rev-vdW-DF2, 29 differences between them of over 0.2 eV (0.87 on average) were 58% off, and 86% had the right sign. So rev-vdW-DF2 missed our pass mark (0.2 eV and 25%, with differences under 50% off and 85% right in sign). RPBE met it. Trends between faces are barely tested. No measured case had a halogen, a precursor or a large ligand, or was on Mo or a silicide.", "In all 26 whole reactions that were checked against tabulated enthalpies (of metal halides, carbonyls and RuO₄), all four methods put the way from the gaseous precursor to the film too far uphill, by a mean 1.6 to 1.9 eV a molecule (47% to 57% of the mean size). Their spread doesn't show this error, and how it's shared among the steps is unknown.", "That check is of clean faces. Among spectators only two values were checked, water's binding among O on Ru and CO's barrier to burning among O on Rh (with 0.44 of a layer, against the measured 0.5), and the mean absolute error was 0.18 eV (20% of the mean size) in rev-vdW-DF2, 0.33 (37%) in r²SCAN+rVV10, 0.18 (21%) in optB88-vdW and 0.27 (30%) in RPBE. These are too few for a pass.", "A lower arrangement may exist. A fragment that is no step's reactant has seldom had such a start.", "Of 161 random states and tops on covered faces, a search twice as long from another seed found one lower by over 0.1 eV for 29 (18%), by 1.12 eV at most, and only a higher one for 25. It found one for 1 of the 2 that had none.", "In 14 random cases with no spin in the narrower cells, VASP's r²SCAN+rVV10 gave the saddles' heights over their two ends within 0.008 eV of this program's on average (1.0% of their mean size), and 0.04 eV at worst."], "outcome": "On the lowest proposed path DFT couldn't converge this step's saddle, so the barrier is only an estimate, which may be too high or too low. The top is no stationary point: DFT relaxed it with its reacting coordinates held where PET-MAD's path was highest, and with springs on any other bond within the adsorbate that was about to part. Its distances from the slab were held too, as a first relaxation slid away from that point or was otherwise unsound. ", "in_rev-vdW-DF2": {"apart": {"Ru(EtCp)(dmpd)*": "C to 1 Ru", "O*": "O to 3 Ru"}, "at_the_top": {"bonds_to_the_slab_Å": {"C28–Ru(s)": [2.3], "O36–Ru(s)": [1.98, 1.99, 2.02]}, "own_bonds_Å": {"Ru1–C2": 2.08, "Ru1–C5": 2.07, "C2–C5": 1.44, "C5–C6": 1.5, "Ru1–C10": 2.17, "C5–C10": 1.44, "Ru1–C12": 2.19, "C10–C12": 1.42, "Ru1–C13": 2.08, "C12–C13": 1.45, "C12–C16": 1.51, "C20–C24": 1.52, "C24–C27": 1.49, "C27–C28": 1.46, "Ru1–C30": 2.14, "C28–C30": 1.49, "C30–C32": 1.41, "C27–C34": 1.4, "C32–C34": 1.41}, "bader_charge_e": -0.28, "bader_charges_e": {"Ru1": 0.68, "C2": -0.07, "C5": -0.06, "C6": 0.03, "C10": -0.1, "C12": -0.06, "C13": -0.08, "C16": 0.02, "C20": 0.03, "C24": 0.05, "C27": -0.0, "C28": -0.2, "C30": -0.25, "C32": -0.02, "C34": -0.02, "O36": -0.81}, "work_function_eV": {"the_layer_alone": 6.06, "with_it": 4.31}, "wavenumbers_cm-1": "87i 22 30 35 54 59 72 82 90 106 120 130 154 167 173 181 212 226 228 299 306 337 389 393 418 422 423 428 469 490 516 518 533 561 591 597 610 632 734 768 777 799 804 814 842 849 885 894 904 945 950 972 978 978 988 1007 1012 1020 1025 1040 1045 1048 1058 1134 1171 1216 1226 1254 1268 1314 1329 1338 1350 1359 1362 1365 1379 1398 1416 1430 1434 1437 1442 1443 1453 1468 1472 1477 2822 2825 2893 2904 2929 2933 2944 2993 2994 3007 3010 3014 3025 3027 3031 3044 3080 3088 3124 3137", "to_the_nearest_spectators_Å": ["H15–O(l) 2.36", "H25–O(l) 2.45", "O36–O(l) 2.76"]}}, "notes": ["Some of the clean face's values are from a cell of another width.", "The clean face's top is no saddle.", "The two faces' tops are bound in unlike ways, so their difference includes a change of path."], "run_times": ["a search for a fragment's layers with the learned potential PET-MAD (137 atoms): 3,325 s on 16 vCPUs (AMD EPYC).", "anneals by molecular dynamics, and relaxations with a learned potential, and not DFT (112 atoms): 113 s on one shared H100.", "relaxations with a learned potential, and not DFT (112 atoms): 1 s on one shared H100.", "rev-vdW-DF2 relaxation of a slab in our DFT code, 4 runs (112 atoms): 83 to 99 s each on 16 vCPUs (AMD EPYC).", "rev-vdW-DF2 single point on a slab in our DFT code, with a search for lower electronic states, 3 runs (112 atoms): 66 to 700 s each on 16 vCPUs (AMD EPYC).", "a search for a fragment's poses with the learned potential PET-MAD (135 atoms): 786 s on 16 vCPUs (AMD EPYC).", "a search for a step's saddles with the learned potential PET-MAD, 2 runs (136 to 148 atoms): 5,892 to 7,718 s each on 16 vCPUs (AMD EPYC).", "a search for a fragment's poses among spectators with the learned potential PET-MAD (147 atoms): 390 s on 16 vCPUs (AMD EPYC).", "rev-vdW-DF2 search for a saddle and its ends in our DFT code, with the learned potential PET-MAD choosing the steps (148 atoms): 16,166 s on 16 vCPUs (AMD EPYC).", "r²SCAN+rVV10 single point on a slab in our DFT code, with a search for lower electronic states, 2 runs (112 to 148 atoms): 411 to 782 s each on 16 vCPUs (AMD EPYC).", "optB88-vdW single point on a slab in our DFT code, with a search for lower electronic states, 2 runs (112 to 148 atoms): 93 to 152 s each on 16 vCPUs (AMD EPYC).", "RPBE single point on a slab in our DFT code, with a search for lower electronic states, 2 runs (112 to 148 atoms): 111 to 277 s each on 16 vCPUs (AMD EPYC, Intel Xeon).", "rev-vdW-DF2 relaxation of a held top in our DFT code, with the learned potential PET-MAD choosing the steps (148 atoms): 208 s on 16 vCPUs (AMD EPYC).", "a run of our DFT code that needed more memory (148 atoms): 461 s on 16 vCPUs (AMD EPYC).", "rev-vdW-DF2 single point on a slab in our DFT code, with a search for lower electronic states (148 atoms): 2,745 s on 32 vCPUs (Intel Xeon).", "rev-vdW-DF2 force constants of an adsorbate by finite differences in our DFT code, 6 runs (148 atoms): 1,607 to 2,579 s each on 16 vCPUs (AMD EPYC, Intel Xeon)."]}